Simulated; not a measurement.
{"formula": "Sc6Se2S", "space_group": "P2_1/c", "property": "band gap", "method": {"name": "HSE06, without phonons or spin–orbit coupling", "program": "dft", "known_error": "In our tests HSE06 closed several narrow gaps, of up to 0.3 eV, and an optical one of 0.75 eV. A zero can also be false where the real crystal has a lower symmetry."}, "notes": ["The calculation keeps the crystal's symmetry, so it could miss a gap that needs orbitals or charges to order, or atoms to pair."], "values": {"band_gap_eV": 0.0}, "structure": {"cell": {"a": 6.146, "b": 6.764, "c": 10.569, "beta": 121.1}, "sites": [["Sc", "4e", 0.0812, 0.0343, 0.258], ["Sc", "4e", 0.2122, 0.6656, 0.062], ["Sc", "4e", 0.4, 0.1978, 0.0529], ["Se", "4e", 0.3449, 0.1292, 0.7769], ["S", "2a", 0, 0, 0]], "relaxed_in": "r²SCAN", "starting_structure": "a calculated one from the Alexandria database"}, "ground_state": {"method": "r²SCAN", "program": "dft", "energy_above_hull_meV_per_atom": 64, "band_gap_eV": 0.0, "magnetic_order": "none"}, "run_times": {"this_property": ["HSE06 single point with band energies (18 atoms, 40 k-points, bands at 11 k-points): 8.9 min on 16 vCPUs (Intel Xeon Platinum 8488C)."]}}